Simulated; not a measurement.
{"formula": "Ti2N", "space_group": "I4_1/amd", "property": "relaxed structure and formation energy", "method": {"name": "r²SCAN", "program": "dft", "known_error": "On compounds other than oxides and halides in our tests, it missed measured formation enthalpies by 0.06 eV per atom and volumes by 1.6% on average. Its competing phases and elements may have used any of our builds. Put on one zero, their energies agreed within 0.13 meV per atom in nine of ten, but about one magnetic run in fifty ended in another state."}, "notes": ["A learned potential took the relaxation's first steps, and DFT finished it. No distortion of lower symmetry was looked for, except any that an order of spins or orbitals brings, so the crystal may be unstable against one.", "The hull is built from a list of measured and predicted phases of these elements, in the same method. Most of those were relaxed by a learned potential and then loosely by DFT, which in a few left the potential's cell as it was.", "In our tests the cohesive energies of 22 transition metals missed by 0.4 eV per atom on average, and a compound carries its elements' errors in proportion.", "The states at the Fermi level are averaged over about 0.1 eV.", "The formation energy is relative to ω-Ti (lower in r²SCAN than its usual form) and N₂ molecules.", "A real form can lie above another if it is made at high pressure or temperature. DFT can also misrank two forms, as r²SCAN puts rutile above anatase, and hcp Co above bcc."], "values": {"formation_energy_eV_per_atom": -1.442, "energy_above_hull_meV_per_atom": 16, "cohesive_energy_eV_per_atom": 6.16, "band_gap_eV": 0.0, "states_at_fermi_level_per_eV_per_atom": 0.41, "unenhanced_sommerfeld_coefficient_mJ_per_K2_per_mol_of_atoms": 0.96, "density_g_per_cm3": 4.83, "volume_Å3_per_atom": 12.57, "magnetic_order": "none", "dimensions_of_bonding": 3, "is_polar": false, "nearest_neighbours_Å": {"Ti–N": 2.05}, "neighbours": {"Ti": "3 N (1 at 2.05 and 2 at 2.07 Å) and 12 Ti at 2.79 to 3.28 Å", "N": "6 Ti (2 at 2.05 and 4 at 2.07 Å) [NTi₆ octahedron, angles 85 to 95°]"}, "lowest_mixture_of_other_formulas": [{"formula": "Ti5N2", "space_group": "C2/c", "share_of_atoms": 0.583, "formation_energy_eV_per_atom": -1.22, "structure_is_from": "Alexandria"}, {"formula": "Ti3N2", "space_group": "R-3m", "share_of_atoms": 0.417, "formation_energy_eV_per_atom": -1.665, "structure_is_by_analogy": true}], "energy_above_that_mixture_meV_per_atom": -37}, "measured": ["Measured at an unlisted temperature: a = 4.140 Å and c = 8.805 Å (Comptes Rendus Hebdomadaires des Seances de l'Academie des Sciences, Serie C, Sciences Chimiques 268, 1132, 1969; COD 1100029). The relaxed volume is the same. In the measured cell, the relaxed fractional coordinates put every atom within 0.04 Å of its measured place.", "Measured on Ti2N (P42/mnm): density 4.91 g/cm³ (X-ray density).", "Measured on Ti2N (P42/mnm): density 4.913 g/cm³ (X-ray density).", "Measured on Ti2N (P42/mnm): formation enthalpy -397.4 kJ/mol (handbook value quoted as experimental).", "Measured on Ti2N (P42/mnm): formation enthalpy -1.373 eV/atom (handbook value quoted as experimental).", "Measured: volume 12.58 Å³/atom (diffraction)."], "structure": {"origin_choice": 2, "cell": {"a": 4.128, "c": 8.856}, "sites": [["Ti", "8e", 0, 0.25, 0.1061], ["N", "4a", 0, 0.75, 0.125]], "relaxed_in": "r²SCAN", "before_relaxation": {"source": "a measured one from the Crystallography Open Database", "space_group": "I4_1/amd", "origin_choice": 2, "cell": {"a": 4.14, "c": 8.805}, "sites": [["Ti", "8e", 0, 0.25, 0.11], ["N", "4a", 0, 0.75, 0.125]]}}, "notes_on_the_results": {"notes": ["Through its 3 N, Ti shares edges with 2 Ti, and corners with 11 Ti (Ti–N–Ti 90 to 180°).", "The crystal lies 16 meV per atom above another structure of this formula, a measured one (COD 1100031) in space group P4_2/mnm. That structure has a formation energy of −1.458 eV per atom and 12.3 Å³ per atom, and is listed with 6 atoms in its primitive cell. On its own mesh of k-points, that structure's gap is zero in r²SCAN.", "The relaxed crystal is itself among the listed phases, one from the Materials Project, and the Materials Project or the COD lists a sample in its space group.", "No lower state came from starting with parallel spins."]}, "run_times": {"relaxation_and_ground_state": ["r²SCAN single point, 5 runs (6 atoms): from 5 s (400 k-points, light settings) to 8 s (1,152 k-points) on 4 vCPUs (AMD EPYC), summing to 34 s.", "r²SCAN relaxation (6 atoms, 600 k-points, 5 steps): 10 s on 4 vCPUs (AMD EPYC).", "r²SCAN single point with band energies (6 atoms, 600 k-points, bands at 278 k-points): 12 s on 4 vCPUs (AMD EPYC).", "Together these used 3.7 vCPU-minutes."]}}